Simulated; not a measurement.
{"formula": "PuP2O7", "space_group": "Pa-3", "property": "magnetic ground state among collinear orders", "method": {"name": "r²SCAN", "program": "dft", "known_error": "On compounds of Ce, Yb and the actinides in our tests, it told rightly whether a magnet has a net moment or is an antiferromagnet in 29 of 41, and gave moments to 30 of 43 that have no magnetic order."}, "notes": ["The moments are spins alone, and a site's is that within a sphere whose radius is about 0.4 of its atom's shortest bond.", "The values with spin–orbit coupling rest on a further run, with no atom moved and the spins started along c. All the others leave it out. A small change in an actinide's spin doesn't show that the coupling matters little.", "A partly filled 5f shell has several states in r²SCAN, and a calculation can end in one that is up to 0.1 eV per atom above the lowest, with another gap and another ranking of the magnetic orders.", "The moments on plutonium are the spins alone, without the orbital moment, which opposes the spin and is usually as large or larger. The real moments on plutonium, and their order, may be quite different, or they may vanish.", "r²SCAN puts the filled 5f levels of plutonium too high and the empty ones too low, so the real gap may be much wider than r²SCAN's, as it was by 1.5 to 2 eV in our tests of three dioxides."], "caution": "Some of these results are doubtful; see the notes after them.", "values": {"magnetic_order": "ferromagnetic", "kind_of_order_is_decided_in_this_method": false, "net_moment_μB_per_formula_unit": 4.0, "magnetisation_T": 0.27, "site_moments_μB": {"Pu": 3.54}, "with_spin_orbit": {"sizes_of_spin_moments_μB": {"Pu": 3.37}, "net_spin_moment_μB_per_formula_unit": 3.83}, "without_it_on_the_same_k_points": {"sizes_of_spin_moments_μB": {"Pu": 3.53}, "net_spin_moment_μB_per_formula_unit": 4.0}, "list_of_orders_from_another_structure_or_filling": [{"order": "spins opposed in 1/3 of the Pu–Pu pairs at 6.24 Å", "energy_meV_per_magnetic_atom": -100}, {"order": "spins opposed in half of the Pu–Pu pairs at 6.24 Å", "energy_meV_per_magnetic_atom": -98}, {"order": "spins opposed in 2/3 of the Pu–Pu pairs at 6.24 Å", "energy_meV_per_magnetic_atom": -97}, {"order": "parallel spins", "energy_meV_per_magnetic_atom": 0}]}, "structure": {"cell": {"a": 8.802}, "sites": [["Pu", "4a", 0, 0, 0], ["P", "8c", 0.3967, 0.3967, 0.3967], ["O", "4b", 0.5, 0.5, 0.5], ["O", "24d", 0.0548, 0.734, 0.4248]], "relaxed_in": "r²SCAN", "starting_structure": "a guess, made by putting other elements into another crystal's structure, and relaxing or resizing it with learned potentials"}, "ground_state": {"method": "r²SCAN", "program": "dft", "energy_above_hull_meV_per_atom": 12}, "notes_on_the_results": {"notes": ["Opposed spins lay about as low or lower in the rougher runs, and that order may not have been relaxed in the structure by which parallel spins then gained, so the kind of order isn't decided.", "By their coarse meshes of k-points, the list's energies can be several meV off.", "The crystal lies 12 meV per atom above another structure of this formula, one built by analogy with a form of UP₂O₇, in space group P2_12_12_1.", "This is the lowest state found from four collinear starts. The list's distances and energies, per Pu, are from rougher runs with fewer k-points, on the structure to which parallel spins first relaxed. With the two compared states relaxed and with the full k-points, the best other state lies 1.3 meV per Pu higher.", "Parallel spins gain 112 meV per Pu by a distortion that changes the crystal's symmetry, to which an opposed order led, and the comparison allows for that. Much of that gain may come from another filling of the f orbitals, and not from the atoms' moves.", "A distortion to a lower symmetry strains the crystal by up to 0.4% and shifts atoms by up to 0.02 Å, which is averaged out in the structure that is given.", "The list is from before parallel spins gained 112 meV per Pu, so its differences hold much of that gain, and aren't couplings of the spins."]}}